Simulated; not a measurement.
{"formula": "ScB4", "space_group": "P4/mbm", "property": "pair of antisites", "of": {"defect": "B and Sc on each other's sites", "ends_as": "another defect, in which an exchanged atom lies far from the site that it was given", "charge": 0}, "method": {"name": "r²SCAN supercell, relaxed in a fixed cell", "program": "dft", "known_error": "It wasn't checked against measurement; in our tests larger cells changed it by up to 0.52 eV, and may change it by more where the two atoms aren't neighbours or leave their sites."}, "notes": ["Two nearby atoms of unlike elements, from among B and Sc, were exchanged in a supercell of 80 atoms that repeats every 9.8 Å, and all atoms were relaxed in the fixed cell.", "An element's sites are numbered in the order in which the structure lists them."], "caution": "Some of these results are doubtful; see the notes after them.", "structure": {"cell": {"a": 6.933, "c": 3.905}, "sites": [["Sc", "4g", 0.1791, 0.6791, 0], ["B", "4e", 0, 0, 0.2021], ["B", "4h", 0.4142, 0.9142, 0.5], ["B", "8j", 0.0378, 0.1783, 0.5]], "relaxed_in": "r²SCAN", "starting_structure": "a calculated one from the Alexandria database"}, "values": {"energy_to_exchange_two_nearby_atoms_eV": 7.17}, "ground_state": {"method": "r²SCAN", "program": "dft", "energy_above_hull_meV_per_atom": 24, "magnetic_order": "none"}, "notes_on_the_results": {"notes": ["The cheapest pair that stays exchanged is B3–Sc (4.10 Å), whose exchange takes 7.17 eV.", "The exchanged Sc ends 0.9 Å and the exchanged B ends 1.4 Å from the site that it was given, so the energy is that of what the swap turns into, and not of a plain pair of antisites. The distances that shorten by 0.4 Å or more, to under 3.6 Å, are 1 B–Sc from 2.95 to 2.28 Å, 1 B–Sc from 2.78 to 2.30 Å, 2 B–B from 2.76 to 1.66 Å, 1 Sc–Sc from 4.10 to 3.35 Å, 1 B–Sc from 3.02 to 2.56 Å, 1 B–Sc from 3.51 to 2.58 Å and 18 more, which may include new bonds. In all, 2 B and 1 Sc move by 0.9 to 1.4 Å.", "One Sc lies 5.3 Å away, about as far as the supercell reaches, yet its bond to one B, which is 4.0 Å from the defect, goes from 2.67 to 2.78 Å. So the distortion may be that of the defect and its copies together, and a lone one's may differ. A learned potential (PET-OMat) gave DFT its first guesses, and found no other low minimum by pushing the atoms around this pair, leaving aside any in which it goes back. Also relaxed: B3–Sc (4.09 Å) from its first guess, 2.39 eV higher; B3–Sc (4.09 Å) from a pushed guess, 2.47 eV higher; B3–Sc (4.02 Å), 2.47 eV higher; B1–Sc (4.02 Å), 2.50 eV higher; B2–Sc (4.44 Å) from its first guess, 2.58 eV higher; B2–Sc (4.44 Å) from a pushed guess, 2.96 eV higher. Part of that comparison is only on the relaxation's coarser k-points. B3–Sc (2.66 Å), B3–Sc (2.77 Å), B1–Sc (2.67 Å), B2–Sc (2.76 Å) and B2–Sc (3.02 Å) don't count, since on relaxing one of the two atoms goes back to its own site. But the exchange of B3–Sc (2.77 Å) then leaves another defect, with an atom of B 1.7 Å from the nearest B site. That takes only about 3.7 eV, on the relaxation's k-points and with no further check, so the crystal may disorder more easily than its swap suggests."]}, "run_times": {"this_property": ["The learned potential PET-OMat, relaxations of a supercell with an antisite pair, 3 runs (80 atoms): from 48 s (5 defect positions) to 2.0 min (4 defect positions) on 16 vCPUs (AMD EPYC), summing to 4.4 min.", "r²SCAN relaxation in a fixed cell, 11 runs (80 atoms, 3×3×3 k-mesh): from 29 s (6 steps) to 3.4 min (21 steps) on 16 vCPUs, summing to 16 min.", "r²SCAN relaxation in a fixed cell, 4 runs (80 atoms, 3×3×3 k-mesh): from 5 s (7 steps) to 10 s (23 steps) on one H100 GPU, summing to 33 s.", "r²SCAN single point, 19 runs (80 atoms): from 36 s (3×3×3 k-mesh, spin-polarised) to 3.8 min (200 k-points) on 16 vCPUs, summing to 24 min.", "r²SCAN single point, 5 runs: from 13 s (20 atoms, 108 k-points) to 2.6 min (80 atoms, 3×3×3 k-mesh, spin-polarised) on 4 vCPUs (Intel Xeon), summing to 7.3 min.", "r²SCAN single point, 5 runs (80 atoms, 3×3×3 k-mesh, spin-polarised): 5 s each on one H100 GPU, summing to 25 s.", "r²SCAN relaxation in a fixed cell, 2 runs (80 atoms, 3×3×3 k-mesh): 91 s (7 steps) and 4.3 min (5 steps) on 16 vCPUs (Intel Xeon).", "r²SCAN single point, 3 runs (80 atoms): from 1.8 min to 8.0 min (both of those: 3×3×3 k-mesh, spin-polarised) on 16 vCPUs (Intel Xeon), summing to 14 min.", "Together these used 18 vCPU-hours and 58 s of an H100.", "Its runs, timed or not, include those on the perfect crystal."]}}